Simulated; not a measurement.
{"formula": "BaCaSe2", "space_group": "P4/nmm", "property": "band gap", "method": {"name": "HSE06, without phonons or spin–orbit coupling, but for the values that name the coupling", "program": "dft", "known_error": "In our tests on 150 semiconductors to which it gave 1 to 4 eV, HSE06 missed the measured gap by 0.3 eV on average, and was up to about 1 eV too narrow in ionic ones."}, "notes": ["The change that spin–orbit coupling makes to the gap is from HSE06 made self-consistent with it.", "In our tests on 16 gaps under 4 eV, HSE06 with the coupling was 0.2 eV narrower than measured on average, and it can be 1 eV narrower in an ionic crystal."], "values": {"band_gap_eV": 2.69, "gap_type": "direct", "valence_top_at": "Γ", "conduction_bottom_at": "Γ", "least_direct_gap_eV": 2.69, "band_gap_with_spin_orbit_eV": 2.55, "least_direct_gap_with_spin_orbit_eV": 2.55}, "structure": {"origin_choice": 2, "cell": {"a": 4.486, "c": 12.464}, "sites": [["Ba", "2c", 0.25, 0.25, 0.1318], ["Ca", "2c", 0.25, 0.25, 0.6178], ["Se", "2c", 0.25, 0.25, 0.3866], ["Se", "2c", 0.25, 0.25, 0.8605]], "relaxed_in": "r²SCAN+rVV10", "starting_structure": "a calculated one from the Open Quantum Materials Database"}, "ground_state": {"method": "r²SCAN+rVV10", "program": "dft", "energy_above_hull_meV_per_atom": 78, "band_gap_eV": 2.22, "magnetic_order": "none"}, "run_times": {"this_property": ["HSE06 single point with band energies (8 atoms, 36 k-points, bands at 4 k-points): 12 s on 16 vCPUs (AMD EPYC).", "r²SCAN+SOC single point with band energies (8 atoms, 32 k-points, with a search for the band edges over many further k-points): 7 s on 16 vCPUs (AMD EPYC).", "HSE06+SOC single point (8 atoms, 36 k-points): 47 s on 16 vCPUs (AMD EPYC).", "r²SCAN single point, 2 runs (8 atoms): 4 s (36 k-points) and 13 s (144 k-points) on 4 vCPUs.", "r²SCAN single point with band energies, 2 runs (8 atoms, 36 k-points): 13 s (bands at 11 k-points) and 18 s (bands at 42 k-points) on 4 vCPUs (Intel Xeon).", "Together these used 21 vCPU-minutes."]}}